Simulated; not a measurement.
{"formula": "LaAgZnF6", "space_group": "P4_2nm", "property": "refractive index and optical absorption", "method": {"name": "r²SCAN by independent particles, moved to HSE06's gap, without excitons, local fields, phonons or spin–orbit coupling", "program": "dft", "known_error": "In our tests on 54 crystals with direct gaps over 1.2 eV, it missed the refractive index measured below the gap by 3% on average, while Abbe numbers were about a quarter too high, and absorption near the edge was often only half the measured."}, "notes": ["r²SCAN misplaces the f levels of La, so the transitions from or to them are unreliable.", "The onsets rest on HSE06's gap, which is too narrow in such halides, and leave out excitons, which lower a real edge and so take back part of that error. In our tests on five, that gap lay from 1.5 eV under the measured edge of absorption to 0.3 above it.", "The remaining notes are on the crystal's structure and ground state.", "r²SCAN puts Cu's and Ag's filled d levels too high, so such a compound's gap is typically 1 to 2 eV too narrow, and can close."], "caution": "Some of these results are doubtful; see the notes after them.", "structure": {"cell": {"a": 5.246, "c": 10.471}, "sites": [["Ag", "2a", 0, 0, 0], ["La", "2a", 0, 0, 0.3271], ["Zn", "2a", 0, 0, 0.6643], ["F", "4c", 0.1789, 0.1789, 0.5143], ["F", "4c", 0.188, 0.188, 0.806], ["F", "4c", 0.2288, 0.2288, 0.1738]], "relaxed_in": "r²SCAN", "starting_structure": "a calculated one from the Alexandria database"}, "values": {"refractive_index_at_long_wavelengths": 1.53, "electronic_permittivity": 2.35, "refractive_index_at_589_nm": 1.55, "refractive_index_at_589_nm_by_polarisation": {"across c": 1.53, "along c": 1.57}, "birefringence_at_long_wavelengths": 0.03, "birefringence_at_589_nm": 0.031, "abbe_number": 67, "onset_of_direct_absorption_at_1_per_μm_eV": 5.71, "onset_above_band_gap_eV": 1.06, "onset_of_direct_absorption_at_10_per_μm_eV": 7.56, "direct_absorption_at_589_nm_per_μm": 0, "efficiency_of_an_ideal_solar_cell_0.5_μm_thick_by_direct_absorption_percent": 0.0}, "ground_state": {"method": "r²SCAN", "program": "dft", "energy_above_hull_meV_per_atom": 128, "magnetic_order": "none"}, "notes_on_the_results": {"notes": ["Every transition is moved up by 1.55 eV, which makes the least direct gap 4.78 eV, as in HSE06. The band gap in HSE06 is 4.65 eV, and without phonons nothing is absorbed between the two.", "The transition across r²SCAN's least direct gap, at Γ, is forbidden or nearly so: its Kane energy 2|p|²/m is under 0.01 eV. The first transition at that point whose mean Kane energy is 1 eV or more lies 2.97 eV higher.", "Direct absorption that is under 1 per μm, but can still matter in a thick piece, begins at the least direct gap of 4.78 eV.", "The polarisations' onsets lie close together: their spread, from where one reaches 1 per μm to where all do, is 0.03 eV.", "Up to 12 eV, the mean ε₂, smoothed by 0.1 eV, has peaks of 1.6 at 8.7 eV, 1.8 at 9.7 eV and 2.7 at 11.2 eV.", "Spin–orbit coupling, which is left out, narrows the band gap by 0.06 eV, and may move the onsets by as much."]}, "run_times": {"this_property": ["HSE06 single point with band energies (18 atoms, 18 k-points, bands at 5 k-points): 18 s on 16 vCPUs (AMD EPYC).", "r²SCAN single point with independent-particle optics (18 atoms, 64 k-points, 168 bands, k·p interpolation between the k-points): 90 s on 4 vCPUs (AMD EPYC).", "r²SCAN single point with independent-particle optics (18 atoms, 64 k-points, 1 k-point for the optics, 54 empty bands): 30 s on 4 vCPUs (AMD EPYC).", "Together these used 13 vCPU-minutes."]}}